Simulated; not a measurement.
{"formula": "YHfZn4", "space_group": "Pmmm", "property": "orbital make-up of the electronic states", "method": {"name": "r²SCAN, with Löwdin's projections of the states", "program": "our DFT code", "known_error": "In our tests on 61 crystals, our DFT code and VASP agreed within 0.05 eV on a centre and 1 point on a share nine times in ten, but another choice of orbitals often changes a share by 10 to 60% of itself, and typically moves a centre by 0.1 eV, or by 0.3 for an early metal's d and 0.7 for a metal's p."}, "notes": ["Our DFT code projects the states on free atoms' orbitals, made orthogonal by Löwdin's method, and our own script averages over energy, so counts and shares are approximate.", "A shell's centre is the mean energy of the middle 80% of its filled states, over all its element's atoms, and its marks are the means around their 10% and 90% points. Its count includes its share of the bonds, so a formally empty shell has one too.", "In our tests against measurement (in arXiv:1505.05245 and arXiv:2007.11150), r²SCAN put the d states of Zn and Cd 1.6 to 3.2 eV too high.", "Energies are from the Fermi level, and states are counted down to −17 eV. A shell may have gaps between its marks, so its centre is a mean and needn't be a level. Weight in a distant band can pull a mark far out, and the centre too.", "Densities of states are of both spins, and are converged to about 5%, except beside narrow peaks and in dips. Those at the Fermi level are averaged over about 0.1 eV, so beside a steep edge they take in its tail.", "The rest of the states lies in shells that aren't named, such as most elements' outer s, or in no orbital, as between the atoms. Most metals' empty p shells aren't projected on, so their neighbours' counts and shares take in part of that weight.", "The d shell of Y is wide enough to take in part of the neighbours' states, so its weight in the filled states and at the Fermi level can be too high.", "These states are calculated without spin–orbit coupling, which would split Hf 5d."], "values": {"filled_shells": {"Y 4d": {"electrons_per_atom": 2.7, "centre_eV": -2.01, "lower_mark_eV": -5.8, "upper_mark_eV": -0.2}, "Hf 5d": {"electrons_per_atom": 3.6, "centre_eV": -1.81, "lower_mark_eV": -5.7, "upper_mark_eV": -0.2}, "Zn 3d": {"electrons_per_atom": 9.9, "centre_eV": -7.27, "lower_mark_eV": -7.7, "upper_mark_eV": -6.8}}, "states_at_the_fermi_level_per_eV_per_atom": 0.64, "mean_states_per_eV_per_atom_in_ranges_from_the_fermi_level": {"−1.5 to 0 eV": 0.63, "−0.3 to 0 eV": 0.76, "0 to 0.3 eV": 0.53, "0 to 1.5 eV": 0.41}, "shares_at_the_fermi_level_percent": {"Hf 5d": 42, "Y 4d": 30, "Zn 3d": 2, "the rest": 25}, "states_at_the_fermi_level_per_eV_per_atom_of_its_element": {"Y 4d": 1.15, "Hf 5d": 1.62, "Zn 3d": 0.02}}, "structure": {"cell": {"a": 3.293, "b": 4.337, "c": 7.562}, "sites": [["Y", "1a", 0, 0, 0], ["Hf", "1g", 0, 0.5, 0.5], ["Zn", "2s", 0.5, 0, 0.3405], ["Zn", "2t", 0.5, 0.5, 0.1764]], "relaxed_in": "r²SCAN", "starting_structure": "a calculated one from the Alexandria database"}, "ground_state": {"method": "r²SCAN", "program": "our DFT code", "energy_above_hull_meV_per_atom": 48, "magnetic_order": "none"}, "notes_on_the_results": {"notes": ["Within 1.5 eV of the Fermi level the density of states, per eV and atom and averaged over about 0.1 eV, is highest (0.78) at −0.20 eV. It stays above half of that from −1.73 to +0.68 eV, which reaches beyond those 1.5 eV. Within 1.5 eV of the Fermi level it is lowest (0.25) at the upper end of that range."]}, "run_times": {"this_property": ["Our DFT code, r²SCAN single point with density of states (6 atoms, 440 k-points, 2,700-point k-mesh for the density of states): 20 s on 16 vCPUs (AMD EPYC)."]}}